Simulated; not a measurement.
{"material": "amorphous Ti₁O₁.₄₅N₀.₃₆ on monolayer MoSe₂", "family": "amorphous insulators on monolayer channels", "design": {"channel": "MoSe2", "host": "Ti", "guest": null, "share": 0.3, "nitrogen": 0.2}, "what": "one periodic stack of amorphous Ti₁O₁.₄₅N₀.₃₆ and monolayer MoSe₂, with two interfaces", "formula": "Mo12Ti45H8N18O67Se24", "method": "A stack is periodic, with one perfect trigonal prismatic sheet of 12 formula units between the two faces of a film of the insulator. The film was melted and quenched alone by the learned potential PET-MAD, with every mass set to 25 u, and four hydrogens on each face, which extra anions balance (two H₂O in an oxide). Restraints kept it within 21 Å, the anions apart, and each hydrogen on an anion near its face. That potential, with D3's dispersion, laid the sheet on the film and set the stack's height. Then r²SCAN+rVV10 relaxed its atoms for up to about eight steps at Γ, and r²SCAN at one other k-point lined up the sheet and the film's middle by the potentials at their atoms. The insulator's edges are medians over 6 cells of the glass alone, which PET-MAD quenched and r²SCAN relaxed. They are from PBE0 with 1/ε∞ of exact exchange, in one snapshot of PET-MAD's zero-point and 300 K vibrations. The sheet is cut from the 2H crystal, as r²SCAN+rVV10 relaxes that. Its edges are the free sheet's in HSE06, each moved as spin–orbit coupling moves r²SCAN's. The code is our DFT code, but for the crystal, the spin–orbit shifts and the glass's ε∞, which are VASP's.", "check_against_measurements": {"summary": "This method failed its check, against 20 barriers for holes by photoemission on MoS₂ and WS₂ of one or more layers. A change of insulator was 1.31 eV off (root mean square), where 0.5 was allowed and predicting no change gives 1.28. The values were 1.0 eV off, and the worst, one each of TiO₂ and ZnO, 2.5 eV. Three changes of channel on silica were 0.95 eV off, against 0.57. Six conduction edges by internal photoemission were from 0.4 eV too low to 1.4 eV too high. These figures are from before hydrogen was tethered to the anions in the melt. The channel's gap, which the barrier for electrons subtracts, is unchecked, as are the density, the permittivity and the bonds.", "properties": {}}, "caveats": ["The barriers rest on the dipoles of the film's faces, which the potential and the assumed amount of hydrogen set, and the standard errors leave that out. The potential feels no long-range field, and nothing keeps a film unpolarised. So a stack's barriers are for the film's middle, between faces whose own can differ by 2 eV. An insulator that is grown on a sheet may meet it quite differently, and its screening of the sheet's gap isn't included.", "A stack has a gap if r²SCAN gives it over 0.3 eV at its one k-point. The others are averaged in, and the mean is unsound if they are the majority.", "By our own rule, a cell is partly crystallised if its cations' strongest Bragg peak is over half a perfect crystal's. Glassy ones have 0.15 to 0.4 of it, and some lie between.", "The hybrid's gaps of these glasses can miss those of real films by about 2 eV either way. Silica's is 9.9 eV against a measured 8.9 (Afanas'ev and Stesmans, 2000).", "The quick quench leaves defects in some films, such as molecules of water, or silicon with under four anions."], "this_stack": {"electron_barrier_ev": -0.263, "hole_barrier_ev": 1.901, "r2scan_gap_at_one_k_point_ev": 1.182}, "mean_of_all_stacks": {"electron_barrier_ev": -0.059, "hole_barrier_ev": 1.697, "percent_with_a_gap": 100.0}, "partly_crystallised": false, "strongest_bragg_peak_of_the_cations": 0.237, "closest_pair_across_without_hydrogen": {"atoms": "Se–O", "angstrom": 3.06}, "hydrogens_on_no_anion": 0, "oxygens_with_two_or_more_hydrogens": 0, "quench_ps": 14.7, "structure_from_learned_potential": {"lattice_angstrom": [[11.46, 0.0, 0.0], [-5.73, 9.924, 0.0], [0.0, 0.0, 23.148]], "sites_fractional": [["Mo", 0.1846, 0.6611, 0.0826], ["Se", 0.8547, 0.3313, 0.0108], ["Se", 0.8512, 0.3277, 0.1542], ["Mo", 0.3523, 0.9961, 0.0806], ["Se", 0.0186, 0.6618, 0.0109], ["Se", 0.0196, 0.6636, 0.1544], ["Mo", 0.1858, 0.1626, 0.082], ["Se", 0.8515, 0.8289, 0.0116], ["Se", 0.8542, 0.8312, 0.1545], ["Mo", 0.3524, 0.4957, 0.0837], ["Se", 0.019, 0.1633, 0.0108], ["Se", 0.0198, 0.1622, 0.1542], ["Mo", 0.5202, 0.8291, 0.0823], ["Se", 0.1858, 0.4939, 0.0125], ["Se", 0.1851, 0.4959, 0.1549], ["Mo", 0.5195, 0.331, 0.0816], ["Se", 0.1848, 0.9957, 0.0097], ["Se", 0.1877, 0.9967, 0.153], ["Mo", 0.6866, 0.6633, 0.084], ["Se", 0.3527, 0.3313, 0.0109], ["Se", 0.3525, 0.3283, 0.1539], ["Mo", 0.8531, 0.9966, 0.0825], ["Se", 0.52, 0.6609, 0.0123], ["Se", 0.5189, 0.6637, 0.1551], ["Mo", 0.6875, 0.1629, 0.081], ["Se", 0.352, 0.8266, 0.0106], ["Se", 0.3525, 0.8299, 0.1528], ["Mo", 0.8534, 0.4962, 0.0834], ["Se", 0.5199, 0.164, 0.0093], ["Se", 0.5208, 0.1646, 0.1505], ["Mo", 0.0195, 0.8297, 0.0823], ["Se", 0.6889, 0.4987, 0.0129], ["Se", 0.6849, 0.4949, 0.1547], ["Mo", 0.019, 0.3286, 0.0833], ["Se", 0.6863, 0.9949, 0.0101], ["Se", 0.686, 0.997, 0.1534], ["O", 0.8458, 0.3998, 0.5042], ["O", 0.7542, 0.8722, 0.623], ["Ti", 0.981, 0.6441, 0.5032], ["Ti", 0.3964, 0.0679, 0.7366], ["O", 0.2993, 0.6468, 0.6666], ["Ti", 0.5062, 0.1142, 0.4505], ["Ti", 0.4262, 0.7461, 0.3912], ["O", 0.9981, 0.584, 0.4225], ["N", 0.2035, 0.3077, 0.7573], ["Ti", 0.653, 0.9695, 0.6142], ["O", 0.5509, 0.8364, 0.6726], ["N", 0.8718, 0.462, 0.8521], ["O", 0.0903, 0.8165, 0.493], ["O", 0.0138, 0.3158, 0.3204], ["N", 0.5383, 0.8576, 0.5379], ["Ti", 0.1776, 0.3808, 0.3526], ["O", 0.298, 0.7442, 0.445], ["Ti", 0.341, 0.7311, 0.8637], ["O", 0.0151, 0.5992, 0.6962], ["O", 0.3299, 0.8602, 0.7361], ["Ti", 0.1284, 0.2336, 0.6754], ["Ti", 0.2758, 0.4328, 0.8155], ["N", 0.0286, 0.0471, 0.4908], ["N", 0.7259, 0.7202, 0.8222], ["O", 0.8057, 0.9374, 0.7471], ["Ti", 0.4525, 0.3338, 0.4986], ["N", 0.8476, 0.0876, 0.428], ["O", 0.1054, 0.5701, 0.515], ["Ti", 0.2717, 0.1282, 0.377], ["N", 0.5866, 0.3065, 0.4525], ["O", 0.1358, 0.8262, 0.6656], ["Ti", 0.2139, 0.1537, 0.7898], ["Ti", 0.1385, 0.5623, 0.4367], ["O", 0.8089, 0.6044, 0.4849], ["O", 0.0977, 0.4797, 0.623], ["O", 0.4867, 0.7204, 0.8864], ["O", 0.2793, 0.8037, 0.5876], ["O", 0.7267, 0.806, 0.5081], ["Ti", 0.633, 0.7113, 0.664], ["O", 0.1161, 0.69, 0.8087], ["Ti", 0.833, 0.232, 0.4692], ["O", 0.1863, 0.6087, 0.8987], ["O", 0.5636, 0.7391, 0.428], ["O", 0.2611, 0.3664, 0.6334], ["N", 0.51, 0.6076, 0.6065], ["N", 0.8099, 0.1672, 0.8021], ["O", 0.5571, 0.8522, 0.7835], ["O", 0.8345, 0.821, 0.4049], ["Ti", 0.8919, 0.866, 0.7948], ["O", 0.957, 0.8446, 0.6092], ["O", 0.5442, 0.5344, 0.4882], ["O", 0.0865, 0.3783, 0.4331], ["O", 0.7443, 0.0901, 0.6737], ["Ti", 0.1284, 0.8048, 0.7537], ["Ti", 0.9181, 0.7033, 0.664], ["Ti", 0.133, 0.9856, 0.6371], ["Ti", 0.1138, 0.2508, 0.48], ["N", 0.3014, 0.247, 0.8586], ["O", 0.5717, 0.1064, 0.7356], ["O", 0.5845, 0.2302, 0.8499], ["O", 0.029, 0.0947, 0.6135], ["Ti", 0.9985, 0.2339, 0.7924], ["O", 0.348, 0.0655, 0.6629], ["Ti", 0.8511, 0.1821, 0.3525], ["O", 0.449, 0.8198, 0.3206], ["N", 0.3309, 0.6222, 0.7938], ["N", 0.9481, 0.7787, 0.8662], ["O", 0.5696, 0.085, 0.6092], ["O", 0.1193, 0.9801, 0.3947], ["O", 0.1007, 0.3567, 0.8536], ["O", 0.2985, 0.1597, 0.2994], ["Ti", 0.5381, 0.6741, 0.5312], ["Ti", 0.0537, 0.5178, 0.8409], ["Ti", 0.6003, 0.4661, 0.7146], ["N", 0.8048, 0.2941, 0.3985], ["N", 0.2196, 0.0415, 0.5682], ["Ti", 0.5475, 0.681, 0.8179], ["O", 0.2698, 0.5687, 0.3751], ["Ti", 0.5078, 0.3396, 0.8404], ["Ti", 0.1455, 0.673, 0.6315], ["N", 0.7331, 0.6099, 0.6697], ["Ti", 0.4046, 0.7561, 0.7307], ["O", 0.9818, 0.6212, 0.5882], ["O", 0.4584, 0.4899, 0.827], ["O", 0.3943, 0.9914, 0.5091], ["N", 0.6694, 0.4478, 0.7842], ["Ti", 0.706, 0.0169, 0.7511], ["O", 0.933, 0.0537, 0.3304], ["O", 0.3746, 0.9044, 0.8696], ["Ti", 0.8984, 0.9665, 0.5682], ["O", 0.1543, 0.096, 0.7013], ["Ti", 0.41, 0.0949, 0.5832], ["N", 0.9544, 0.7887, 0.7404], ["Ti", 0.7731, 0.5794, 0.8454], ["O", 0.186, 0.2377, 0.3954], ["Ti", 0.6681, 0.9384, 0.4751], ["Ti", 0.5169, 0.0016, 0.3305], ["O", 0.2879, 0.3911, 0.2955], ["Ti", 0.6717, 0.2239, 0.6657], ["O", 0.4272, 0.0792, 0.3761], ["Ti", 0.9512, 0.992, 0.4065], ["Ti", 0.9659, 0.4112, 0.696], ["O", 0.5383, 0.9483, 0.4158], ["O", 0.7893, 0.0398, 0.5495], ["O", 0.9913, 0.2838, 0.5295], ["Ti", 0.7054, 0.6571, 0.4391], ["O", 0.2737, 0.3278, 0.5081], ["O", 0.3318, 0.153, 0.4574], ["O", 0.4332, 0.033, 0.2688], ["O", 0.0246, 0.0758, 0.8105], ["O", 0.6587, 0.1162, 0.4895], ["O", 0.6332, 0.4744, 0.8911], ["O", 0.411, 0.2309, 0.7645], ["O", 0.6934, 0.0932, 0.3115], ["O", 0.3439, 0.6108, 0.536], ["O", 0.0403, 0.4336, 0.7682], ["O", 0.8392, 0.3343, 0.6234], ["O", 0.7979, 0.3382, 0.7273], ["O", 0.2232, 0.9822, 0.7816], ["Ti", 0.7459, 0.3084, 0.8094], ["N", 0.4811, 0.2671, 0.562], ["Ti", 0.1682, 0.0016, 0.4923], ["Ti", 0.319, 0.5382, 0.6114], ["O", 0.701, 0.5385, 0.3889], ["O", 0.5908, 0.3243, 0.6713], ["Ti", 0.9628, 0.4116, 0.5639], ["Ti", 0.759, 0.4291, 0.4307], ["O", 0.9874, 0.2496, 0.7018], ["O", 0.5365, 0.6063, 0.7272], ["Ti", 0.3605, 0.8069, 0.5216], ["H", 0.3105, 0.3223, 0.2848], ["H", 0.9939, 0.0754, 0.2982], ["H", 0.3502, 0.1224, 0.2805], ["H", 0.46, 0.0269, 0.23], ["H", 0.458, 0.9893, 0.869], ["H", 0.2585, 0.2325, 0.8984], ["H", 0.0419, 0.7915, 0.8721], ["H", 0.9235, 0.8079, 0.9039]]}, "structure_after_r2scan": {"lattice_angstrom": [[11.46, 0.0, 0.0], [-5.73, 9.924, 0.0], [0.0, 0.0, 23.148]], "sites_fractional": [["Mo", 0.235, 0.6509, 0.0837], ["Se", 0.904, 0.3199, 0.0118], ["Se", 0.9025, 0.3173, 0.1558], ["Mo", 0.403, 0.9858, 0.0832], ["Se", 0.0679, 0.6521, 0.0127], ["Se", 0.0699, 0.6519, 0.1563], ["Mo", 0.2361, 0.1521, 0.0839], ["Se", 0.9022, 0.8184, 0.0134], ["Se", 0.9026, 0.8191, 0.1562], ["Mo", 0.4032, 0.4856, 0.0841], ["Se", 0.0693, 0.152, 0.0121], ["Se", 0.0698, 0.1526, 0.156], ["Mo", 0.5699, 0.818, 0.0835], ["Se", 0.2367, 0.4847, 0.0121], ["Se", 0.2361, 0.4854, 0.1558], ["Mo", 0.5703, 0.3188, 0.0834], ["Se", 0.2352, 0.985, 0.0118], ["Se", 0.2365, 0.9857, 0.1553], ["Mo", 0.7356, 0.6511, 0.0848], ["Se", 0.4032, 0.319, 0.012], ["Se", 0.4035, 0.3185, 0.1556], ["Mo", 0.9026, 0.9859, 0.0842], ["Se", 0.5704, 0.6511, 0.012], ["Se", 0.569, 0.652, 0.1562], ["Mo", 0.7366, 0.1518, 0.0831], ["Se", 0.4019, 0.8174, 0.0121], ["Se", 0.4026, 0.8183, 0.1549], ["Mo", 0.9031, 0.4852, 0.0847], ["Se", 0.57, 0.1523, 0.0111], ["Se", 0.5711, 0.1526, 0.1546], ["Mo", 0.0695, 0.8186, 0.0845], ["Se", 0.7383, 0.4862, 0.0128], ["Se", 0.7356, 0.4841, 0.1563], ["Mo", 0.07, 0.3188, 0.084], ["Se", 0.7364, 0.9846, 0.0115], ["Se", 0.7353, 0.9855, 0.1556], ["O", 0.8373, 0.4206, 0.5028], ["O", 0.7105, 0.8423, 0.6053], ["Ti", 0.9672, 0.6549, 0.5013], ["Ti", 0.3803, 0.0647, 0.7352], ["O", 0.2873, 0.655, 0.6686], ["Ti", 0.5062, 0.1579, 0.4598], ["Ti", 0.4242, 0.7306, 0.3848], ["O", 0.9881, 0.6014, 0.4212], ["N", 0.1898, 0.3072, 0.7575], ["Ti", 0.6402, 0.9771, 0.6133], ["O", 0.5451, 0.853, 0.6775], ["N", 0.8499, 0.4498, 0.851], ["O", 0.0794, 0.8293, 0.493], ["O", 0.9987, 0.3356, 0.3155], ["N", 0.531, 0.8742, 0.5391], ["Ti", 0.1574, 0.3917, 0.3499], ["O", 0.3046, 0.743, 0.4438], ["Ti", 0.3241, 0.7228, 0.8689], ["O", 0.0052, 0.603, 0.6968], ["O", 0.3145, 0.859, 0.7379], ["Ti", 0.1199, 0.2395, 0.6755], ["Ti", 0.2556, 0.4296, 0.8167], ["N", 0.0115, 0.0544, 0.4929], ["N", 0.7087, 0.7139, 0.8222], ["O", 0.768, 0.8998, 0.7334], ["Ti", 0.4503, 0.3644, 0.4982], ["N", 0.8505, 0.1178, 0.4292], ["O", 0.1009, 0.586, 0.5126], ["Ti", 0.244, 0.1517, 0.3788], ["N", 0.5717, 0.3463, 0.4459], ["O", 0.1217, 0.828, 0.6658], ["Ti", 0.1976, 0.1479, 0.789], ["Ti", 0.1297, 0.5784, 0.4339], ["O", 0.7992, 0.6209, 0.4806], ["O", 0.085, 0.4866, 0.6233], ["O", 0.4709, 0.7131, 0.89], ["O", 0.266, 0.8106, 0.5863], ["O", 0.7072, 0.8239, 0.493], ["Ti", 0.6393, 0.7321, 0.6761], ["O", 0.0958, 0.6831, 0.8103], ["Ti", 0.8266, 0.2588, 0.4652], ["O", 0.1673, 0.593, 0.8997], ["O", 0.5296, 0.6597, 0.3992], ["O", 0.25, 0.3672, 0.6324], ["N", 0.4988, 0.6156, 0.6204], ["N", 0.7904, 0.1545, 0.7967], ["O", 0.5434, 0.8487, 0.7863], ["O", 0.819, 0.836, 0.3983], ["Ti", 0.8726, 0.8586, 0.7919], ["O", 0.9423, 0.8509, 0.612], ["O", 0.5473, 0.5594, 0.5022], ["O", 0.0724, 0.3937, 0.4311], ["O", 0.7381, 0.0957, 0.6719], ["Ti", 0.1139, 0.799, 0.7543], ["Ti", 0.9085, 0.7041, 0.6623], ["Ti", 0.124, 0.9899, 0.6369], ["Ti", 0.0953, 0.2632, 0.4809], ["N", 0.2825, 0.2342, 0.8588], ["O", 0.5576, 0.1052, 0.7336], ["O", 0.5655, 0.2237, 0.8482], ["O", 0.0161, 0.0997, 0.6142], ["Ti", 0.98, 0.2291, 0.7905], ["O", 0.3334, 0.062, 0.6614], ["Ti", 0.8431, 0.1996, 0.3498], ["O", 0.4422, 0.8189, 0.3184], ["N", 0.3152, 0.6207, 0.796], ["N", 0.93, 0.7733, 0.8636], ["O", 0.5569, 0.0883, 0.6099], ["O", 0.1012, 0.9924, 0.3956], ["O", 0.0781, 0.3473, 0.8527], ["O", 0.3031, 0.1619, 0.3062], ["Ti", 0.5502, 0.7018, 0.5472], ["Ti", 0.0348, 0.5116, 0.8418], ["Ti", 0.585, 0.4703, 0.7145], ["N", 0.7952, 0.3157, 0.3955], ["N", 0.2079, 0.0502, 0.5674], ["Ti", 0.5301, 0.6744, 0.8215], ["O", 0.2438, 0.575, 0.3671], ["Ti", 0.4878, 0.3316, 0.841], ["Ti", 0.1409, 0.6805, 0.6318], ["N", 0.7238, 0.6185, 0.6735], ["Ti", 0.392, 0.7569, 0.7343], ["O", 0.9705, 0.6259, 0.5876], ["O", 0.4365, 0.4832, 0.8303], ["O", 0.3841, 0.9966, 0.5083], ["N", 0.6499, 0.4436, 0.7835], ["Ti", 0.6839, 0.0047, 0.7452], ["O", 0.9286, 0.0767, 0.3315], ["O", 0.3503, 0.894, 0.8703], ["Ti", 0.8924, 0.9775, 0.5671], ["O", 0.1436, 0.0986, 0.7004], ["Ti", 0.3964, 0.0913, 0.5793], ["N", 0.9417, 0.7857, 0.7406], ["Ti", 0.7548, 0.5715, 0.8458], ["O", 0.1546, 0.2451, 0.3981], ["Ti", 0.6673, 0.963, 0.4779], ["Ti", 0.5152, 0.0004, 0.3332], ["O", 0.2688, 0.379, 0.2993], ["Ti", 0.659, 0.2307, 0.6655], ["O", 0.4642, 0.0807, 0.3885], ["Ti", 0.9372, 0.0059, 0.4063], ["Ti", 0.9547, 0.4139, 0.6956], ["O", 0.5601, 0.9099, 0.4145], ["O", 0.785, 0.0539, 0.5548], ["O", 0.9803, 0.3015, 0.5289], ["Ti", 0.6869, 0.6726, 0.4305], ["O", 0.2611, 0.3383, 0.5052], ["O", 0.3185, 0.162, 0.4521], ["O", 0.4201, 0.0278, 0.2753], ["O", 0.9998, 0.0671, 0.8029], ["O", 0.6496, 0.1342, 0.4863], ["O", 0.6171, 0.4671, 0.8913], ["O", 0.3914, 0.2263, 0.7636], ["O", 0.6905, 0.0988, 0.3102], ["O", 0.3512, 0.6285, 0.5426], ["O", 0.0257, 0.4319, 0.7682], ["O", 0.8251, 0.3428, 0.6225], ["O", 0.7841, 0.3397, 0.7265], ["O", 0.2062, 0.979, 0.7806], ["Ti", 0.7264, 0.299, 0.8078], ["N", 0.4766, 0.2578, 0.5483], ["Ti", 0.1559, 0.0131, 0.4911], ["Ti", 0.3159, 0.5463, 0.615], ["O", 0.7145, 0.565, 0.3805], ["O", 0.5744, 0.3274, 0.6694], ["Ti", 0.9501, 0.4286, 0.5646], ["Ti", 0.7554, 0.4585, 0.425], ["O", 0.976, 0.2538, 0.7003], ["O", 0.5247, 0.6075, 0.7316], ["Ti", 0.3521, 0.8101, 0.5203], ["H", 0.2987, 0.3194, 0.2841], ["H", 0.9332, 0.0452, 0.2933], ["H", 0.3496, 0.1146, 0.2897], ["H", 0.3821, 0.9641, 0.2438], ["H", 0.4334, 0.9789, 0.8737], ["H", 0.2429, 0.2236, 0.8993], ["H", 0.0236, 0.7861, 0.87], ["H", 0.9064, 0.8061, 0.9004]]}, "definitions": "The barrier for holes is the channel's valence edge less the insulator's, and that for electrons is the insulator's conduction edge less the channel's. By our own rule, the glass's valence edge passes over one filled level for every 20 anions, which in oxides usually puts it 0.2 to 0.7 eV under the highest, and with nitrogen can put it further. Its conduction edge passes over up to as many empty levels that are spread over fewer than ten atoms.", "run_times": ["r²SCAN and HSE06 on the channel in our DFT code, 2 runs (3 to 12 atoms): 10 to 58 s each on 16 vCPUs (AMD EPYC).", "melt, quench and vibrations of the glass with PET-MAD, 6 runs (107 atoms): 2,569 to 3,257 s each on 4 vCPUs (AMD EPYC).", "r²SCAN relaxation of the glass in our DFT code, 6 runs (107 atoms): 249 to 757 s each on 16 vCPUs (AMD EPYC).", "levels of the glass in our DFT code, once with HSE06 and twice with dielectric-dependent PBE0, 6 runs (107 atoms): 299 to 1,063 s each on 16 vCPUs (AMD EPYC, Intel Xeon).", "melt and quench of the film with PET-MAD, 16 runs (138 atoms): 1,024 to 2,272 s each on 4 vCPUs (AMD EPYC, Intel Xeon).", "relaxation of the sheet on the film with PET-MAD and D3, 16 runs (174 atoms): 271 to 830 s each on 4 vCPUs (AMD EPYC, Intel Xeon).", "r²SCAN+rVV10 relaxation of the stack in our DFT code, 16 runs (174 atoms): 95 to 164 s each on 16 vCPUs (AMD EPYC, Intel Xeon)."]}